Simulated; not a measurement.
{"title": "ClF₃ breaking its Cl–F bond, on a free monolayer of WSe₂", "sort": "an etchant's dissociation", "process": "chemical etching, by neutral molecules or atoms in a vacuum, with no ions, light or solvent", "equation": "the surface + ClF₃(g) → ClF₂ (near the surface, with no covalent bond to it) + F (on 1 Se), where the ClF₂ is held as an anion, with a Bader charge of -0.8", "notation": "A star marks an atom that is bound to the rest of the solid, a dot a dangling bond, and (g) one molecule or atom in the gas.", "surface": "a free monolayer of WSe₂.", "molecules": ["ClF₃, chlorine trifluoride"], "series": [{"series": "A molecule breaks one of its bonds on a bare surface (the surface: a free monolayer of WSe₂)", "what_changes": "the etchant", "here": "ClF₃"}, {"series": "A molecule breaks one of its bonds on a bare surface (the etchant: ClF₃)", "what_changes": "the surface and its site", "here": "a free monolayer of WSe₂"}], "method": {"slab": "The sheet has the bulk crystal's lattice, and one atom is held so that it can't drift. For this record DFT relaxed all but the 1 held atoms of the slab's 48 (W₁₆Se₃₂), in a periodic cell of 13.20 by 13.20 Å at 120° (1.51 nm²) that is 20 Å high. The cell's sides and the held atoms' places were set beforehand, with our DFT code, another plane-wave PAW code.", "dft": "Plane-wave PAW DFT in VASP 6.6.1, with a cutoff of 500 eV, a 2×2 mesh of k-points shifted from Γ by 0.5 and 0.5 of a step, Gaussian smearing of 0.01 eV and a dipole correction. Each gas is one molecule in a box, at the same cutoff. The PAW datasets are VASP's Cl_h, F_GW_new, Se_GW and W_sv_GW, whose projectors are applied in real space on slabs. Structures were converged on r²SCAN+rVV10's own forces, to 0.03 eV/Å unless a doubt says otherwise, by our optimiser, in which a learned potential only chooses the next point. Each energy is then a single point from a fresh start, with its total moment held at a whole number. Where a closed shell on a slab had orbitals that polarise easily, or a narrow gap, a start with opposed moments was tried too, and a triplet if that won, if the gap was narrow or, in r²SCAN+rVV10, if one atom had filled and empty levels close together. A molecule with a small gap was tried at other total moments. Other methods began from r²SCAN+rVV10's moments, and on a slab kept an open shell's total. The lowest state is given, and that search can miss a lower one. The values in HSE06-D3(BJ), rev-vdW-DF2 and RPBE are such single points on r²SCAN+rVV10's structures, and not those methods' own minima or saddles. RPBE has no dispersion term, so can put a state that dispersion binds, as it does a large adsorbed molecule, far too high. Short launches in RPBE start each run, seed its spins, and print the charges of r²SCAN+rVV10's orbitals, which they then hold still. Their energies and forces, of which VASP can warn, aren't used. HSE06's exact exchange is on VASP's coarser grid (PRECFOCK = Fast), which by an estimate puts about 1% of such cases off by 0.02 to 0.05 eV, or over 10% of a small value.", "search": "Paths were searched with the potential PET-MAD (PET-MAD-S 1.6, learned from r²SCAN without spin), with D3(BJ) added. From 4 choices of reacting atoms it relaxed 104 poses with the bonds half made, tried to climb from 16 of them to saddles, and drove the bonds from 10 other starts, and found 24 paths, repeats included. The choices were of these sorts: with only F drawn to Se; with F drawn to Se and Cl to Se. 6 of the lowest paths were then tried in DFT. The record gives one that runs downhill from the gas if there is one, and otherwise the lowest, preferring those without side reactions. Each saddle has a negative curvature in DFT, and was followed down on both sides. A lower path, or another reaction altogether, may exist. Any barrier between the gas and the path's start wasn't searched for in DFT. Beside those counts, a second search from 40 new starts, with another learned potential, offered DFT two further paths. The path that is given came from it. The lowest product was sought from poses of the whole gas, and then by 177 relaxations in another learned potential, with the fragments set down at random sites or as in like cases' products. DFT relaxed 4 of the forms that those searches gave. The times that are listed leave out those searches' runs on the potentials.", "zero_point_terms": "They are harmonic, from the vibrations of 8 atoms at and around the reacting bonds, with all the others held. DFT's are from central differences of 0.03 Å, which soften the turning of an X–H, so that a free H₂'s or HF's reads up to about 200i cm⁻¹. "}, "known_errors": ["This sort of step hasn't been checked against measurements. Where 17 saddles from the same search were set against experiments, mostly for small molecules on silicon and metals, r²SCAN+rVV10's energy from the gas was off by 0.38 eV on average (70% of their mean size), and too low in 16. These checks, and any counts of repeated searches, are from calculations in our DFT code, another code. The quickest 26 of 28 steps that were searched afresh in both codes had the same sort of outcome, though in one a search found only a part of the path. Their r²SCAN+rVV10 barriers and other energies differed by a mean 0.018 eV (under 2%), and by at most 0.05 eV but for two reaction energies (0.13 and 0.28 eV), whose searches probably found different products. The other 2 weren't compared.", "In a random 44 steps with a whole barrier, a harder search from another seed moved that by a mean 0.04 eV (3%), and lowered no highest saddle by over 0.05 eV, but in two it found only a barrier 0.3 or 0.5 eV (5 or 48%) higher. Of eight with a partial or stray path, it lowered one by 1.05 eV (75% of those barriers' mean). Of 11 with no barrier, it gave a saddle in one. ", "Energies are electronic ones, extrapolated to no smearing, with no zero-point, thermal or entropy terms and no spin–orbit coupling. They hold for this slab and coverage, and the slab's size wasn't varied for this case.", "The usual search tries only some starts, at nearby pairs of sites, so for a dissociation it can miss a much easier route, such as an attack from another side or by a farther atom."], "reacting_bonds": {"mechanism_searched": "One Cl–F bond parts. The halves were drawn towards open atoms of the surface, but are free to end anywhere, or to part further.", "site_and_mechanism": "with only F drawn to Se", "bonds_to_break": ["F51–Cl49"], "pairs_that_the_search_drew_together": ["Se33–F51"]}, "outcome": "One saddle was found on the path. The lowest product found with no other bond of the gas parted is another form of ClF₂ (near the surface, with no covalent bond to it) + F (on 1 Se), where the ClF₂ is held as an anion, with a Bader charge of -0.9.", "values": [{"quantity": "barrier", "definition": "The energy of the saddle less that of the adsorbed complex. The path itself starts 0.20 eV above the latter, and no barrier between those two was calculated.", "eV": {"r²SCAN+rVV10": 0.23, "HSE06-D3(BJ)": 0.45, "rev-vdW-DF2": 0.11, "RPBE": 0.04}, "agreement": "The slab's 3 methods with dispersion span 0.34 eV, or 148% of r²SCAN+rVV10's value.", "zero_point_term_to_add_eV": {"r²SCAN+rVV10": -0.02}}, {"quantity": "saddle's energy from the gas", "definition": "The energy of the saddle less that of the reactants apart. It's negative where the saddle lies below the gas's level.", "eV": {"r²SCAN+rVV10": -0.22, "HSE06-D3(BJ)": 0.09, "rev-vdW-DF2": -0.4, "RPBE": 0.03}, "agreement": "The slab's 3 methods with dispersion disagree on the sign, and span 0.49 eV, or 223% of r²SCAN+rVV10's value.", "zero_point_term_to_add_eV": {"r²SCAN+rVV10": -0.03}}, {"quantity": "reverse barrier", "definition": "The energy of the saddle less that of the path's end.", "eV": {"r²SCAN+rVV10": 0.42, "HSE06-D3(BJ)": 0.68, "rev-vdW-DF2": 0.32, "RPBE": 0.13}, "agreement": "The slab's 3 methods with dispersion span 0.36 eV, or 86% of r²SCAN+rVV10's value.", "zero_point_term_to_add_eV": {"r²SCAN+rVV10": -0.01}}, {"quantity": "adsorption energy", "definition": "The energy of the adsorbed complex less that of the reactants apart. It's negative where the gas binds, before it reacts. Only places near the reacting sites were searched.", "eV": {"r²SCAN+rVV10": -0.45, "HSE06-D3(BJ)": -0.36, "rev-vdW-DF2": -0.51, "RPBE": -0.01}, "agreement": "The slab's 3 methods with dispersion agree on the sign, and span 0.15 eV, or 33% of r²SCAN+rVV10's value.", "zero_point_term_to_add_eV": {"r²SCAN+rVV10": 0.0}}, {"quantity": "reaction energy", "definition": "The energy of the path's end less that of the reactants apart. It's negative where the step releases energy. The product is the minimum in which this path ends, and may not be the lowest.", "eV": {"r²SCAN+rVV10": -0.64, "HSE06-D3(BJ)": -0.59, "rev-vdW-DF2": -0.73, "RPBE": -0.1}, "agreement": "The slab's 3 methods with dispersion agree on the sign, and span 0.14 eV, or 22% of r²SCAN+rVV10's value. RPBE, without dispersion, has the same sign as r²SCAN+rVV10.", "zero_point_term_to_add_eV": {"r²SCAN+rVV10": -0.02}}, {"quantity": "reaction energy to the lowest product found", "definition": "The energy of the same bond's splitting, to the lowest product of a separate search over sites and conformers, which a learned potential proposed and DFT relaxed. No path to that product was calculated. This case's series take this value. In it Cl49 is bonded to F52 and F50; F51 is bonded to Se33.", "eV": {"r²SCAN+rVV10": -0.82, "HSE06-D3(BJ)": -0.77, "rev-vdW-DF2": -0.95, "RPBE": -0.28}, "agreement": "The slab's 3 methods with dispersion agree on the sign, and span 0.18 eV, or 22% of r²SCAN+rVV10's value. RPBE, without dispersion, has the same sign as r²SCAN+rVV10."}], "rate_constants": {"about": "log₁₀ of rates in s⁻¹ over one saddle at one site, by harmonic transition-state theory. Each takes its method's energies, and r²SCAN+rVV10's quantum vibrations of the atoms that the zero-point terms cover, with those under 50 cm⁻¹ raised to that. The spread is that of the methods with dispersion. It isn't the whole error, since tunnelling, other paths, anharmonic motion and the other atoms' entropy are left out. None is given where a barrier is too low for the theory, or from a molecule that the method binds by under 3kT. They haven't been checked against measurements, and aren't rates of growth or etching.", "tables": [{"of": "From the gas over the saddle. It's for a free site and an ideal gas at 1 Torr, and holds while adsorbed molecules mostly desorb again. None is given where they would mostly fill the site.", "rates": [{"celsius": 25, "log10_per_second": {"r²SCAN+rVV10": null, "HSE06-D3(BJ)": -0.1, "rev-vdW-DF2": null, "RPBE": 1.0}}, {"celsius": 250, "log10_per_second": {"r²SCAN+rVV10": 3.9, "HSE06-D3(BJ)": 0.9, "rev-vdW-DF2": null, "RPBE": 1.5}}, {"celsius": 600, "log10_per_second": {"r²SCAN+rVV10": 3.5, "HSE06-D3(BJ)": 1.7, "rev-vdW-DF2": 4.5, "RPBE": 2.0}, "spread_in_decades": 2.8}]}, {"of": "From the adsorbed complex over the saddle. The molecule can desorb instead, so this doesn't rank gases by how readily they react.", "rates": [{"celsius": 25, "log10_per_second": {"r²SCAN+rVV10": 9.0, "HSE06-D3(BJ)": 5.2, "rev-vdW-DF2": 11.0, "RPBE": null}, "spread_in_decades": 5.8}, {"celsius": 250, "log10_per_second": {"r²SCAN+rVV10": 10.6, "HSE06-D3(BJ)": 8.4, "rev-vdW-DF2": 11.7, "RPBE": null}, "spread_in_decades": 3.3}, {"celsius": 600, "log10_per_second": {"r²SCAN+rVV10": 11.4, "HSE06-D3(BJ)": 10.1, "rev-vdW-DF2": 12.1, "RPBE": null}, "spread_in_decades": 2.0}]}, {"of": "Backwards from the path's end over the saddle. ", "rates": [{"celsius": 25, "log10_per_second": {"r²SCAN+rVV10": 5.7, "HSE06-D3(BJ)": 1.1, "rev-vdW-DF2": 7.3, "RPBE": 10.6}, "spread_in_decades": 6.2}, {"celsius": 250, "log10_per_second": {"r²SCAN+rVV10": 8.7, "HSE06-D3(BJ)": 6.1, "rev-vdW-DF2": 9.6, "RPBE": 11.5}, "spread_in_decades": 3.5}, {"celsius": 600, "log10_per_second": {"r²SCAN+rVV10": 10.3, "HSE06-D3(BJ)": 8.8, "rev-vdW-DF2": 10.9, "RPBE": 12.0}, "spread_in_decades": 2.1}]}]}, "notes": ["HSE06-D3(BJ)'s values, and any that build on them, are less sure for the saddle, where r²SCAN+rVV10's gap is under 0.3 eV, since exact exchange on so few k-points can open a false gap."], "states": {"about": "All of these are r²SCAN+rVV10's, unless a key names another method. An atom's number is its place in the cell, and a bonded neighbour is any atom within about 1.3 times the sum of the covalent radii, which at a saddle can be a mere contact. Energies count from the surface before the step, with any arriving gas far away. An imaginary wavenumber is from DFT's curvature along a direction that the optimiser's model gave, so its size is roughly a lower limit. A slab's gap and edges are those of the whole thin slab at its k-points, surface states and underside included, so they aren't the material's own. Those points omit Γ, so they can overstate even the slab's gap, and serve only to compare states. Where a molecule has no bound empty level, its LUMO is a state of its box. The dipole is the whole cell's, and is positive where its positive end is on top. Bader's charges are from VASP's smooth valence density, in basins that critic2 found, and in tests lay up to 0.23 e from those of our DFT code (about 6% of Si's, and 10% of H's). ", "in_order": [{"state": "the surface before the step", "is": "a minimum", "bonded_neighbours_Å": {"Se33": "W21 2.53, W17 2.53, W20 2.53"}, "bader_charges_e": {"Se33": -0.57}, "gap_eV": {"r²SCAN+rVV10": 1.83, "HSE06-D3(BJ)": 2.17}, "band_edges_from_the_vacuum_eV": {"r²SCAN+rVV10": {"highest_filled": -5.4, "lowest_empty": -3.58}, "HSE06-D3(BJ)": {"highest_filled": -5.55, "lowest_empty": -3.38}}, "dipole_e_Å": 0.0}, {"state": "the arriving gas", "is": "a molecule of ClF₃", "lengths_Å": {"F51–Cl49": 1.61}, "bonded_neighbours_Å": {"Cl49": "F51 1.61, F50 1.72, F52 1.72", "F51": "Cl49 1.61"}, "bader_charges_e": {"Cl49": 1.3, "F51": -0.36}, "homo_lumo_gap_eV": {"r²SCAN+rVV10": 3.45, "HSE06-D3(BJ)": 5.15}}, {"state": "the adsorbed complex", "is": "a minimum off the path, the lowest that was found with the gas whole, which may lie at another site", "energy_eV": -0.45, "lengths_Å": {"F51–Cl49": 1.67, "Cl49–Se48": 2.83, "F52–Se36": 3.23}, "bonded_neighbours_Å": {"Se36": "W24 2.53, W19 2.53, W20 2.53", "Se48": "W20 2.52, W32 2.52, W31 2.52", "Cl49": "F51 1.67, F52 1.75, F50 1.75", "F51": "Cl49 1.67", "F52": "Cl49 1.75"}, "bader_charges_e": {"Se36": -0.53, "Se48": -0.54, "Cl49": 1.13, "F51": -0.37, "F52": -0.5, "sum over the atoms from the gas": -0.23}, "gap_eV": {"r²SCAN+rVV10": 1.08, "HSE06-D3(BJ)": 1.56}, "dipole_e_Å": -0.44}, {"state": "the path's start", "is": "a minimum", "energy_eV": -0.25, "lengths_Å": {"F51–Cl49": 1.64, "Se33–F51": 3.29}}, {"state": "the saddle", "is": "a saddle", "energy_eV": -0.22, "lengths_Å": {"F51–Cl49": 1.85, "Se33–F51": 3.08}, "bonded_neighbours_Å": {"Se33": "W21 2.52, W17 2.53, W20 2.53", "Cl49": "F52 1.74, F50 1.75, F51 1.85", "F51": "Cl49 1.85"}, "bader_charges_e": {"Se33": -0.51, "Cl49": 0.97, "F51": -0.41, "sum over the atoms from the gas": -0.42}, "gap_eV": {"r²SCAN+rVV10": 0.3, "HSE06-D3(BJ)": 0.55}, "dipole_e_Å": -0.47}, {"state": "the path's end", "is": "a minimum", "energy_eV": -0.64, "lengths_Å": {"F51–Cl49": 3.0, "Se33–F51": 3.88}, "bonded_neighbours_Å": {"Se33": "W20 2.52, W21 2.53, W17 2.55", "Cl49": "F52 1.75, F50 2.03", "F51": "Se48 1.75"}, "bader_charges_e": {"Se33": -0.42, "Cl49": 0.3, "F51": -0.54, "sum over the atoms from the gas": -1.39}, "gap_eV": {"r²SCAN+rVV10": 0.94, "HSE06-D3(BJ)": 1.61}, "dipole_e_Å": -1.31, "other_bonds_since_the_reactants": "Se48–F51 formed"}]}, "structures": {"about": "Positions in Å of the reacting groups and the atoms that hold them, with the vacuum along +z. The minima and saddles are r²SCAN+rVV10's. The slab is periodic in its plane, so two bonded atoms may be printed a cell apart.", "the path's start": "W17 0.00 1.91 7.66; W20 1.65 -0.95 7.67; W21 3.30 1.91 7.66; Se33 1.65 0.96 9.32; Se48 0.00 -1.91 9.33; Cl49 1.30 0.68 12.89; F50 2.80 -0.03 12.42; F51 0.55 -0.51 12.05; F52 -0.26 1.28 13.29", "the saddle": "W17 0.00 1.91 7.67; W20 1.65 -0.95 7.68; W21 3.30 1.91 7.67; Se33 1.66 0.97 9.33; Se48 0.00 -1.90 9.30; Cl49 0.89 0.22 12.83; F50 2.54 -0.14 12.39; F51 0.38 -0.89 11.43; F52 -0.80 0.50 13.13", "the path's end": "W17 -0.01 1.88 7.67; W20 1.74 -0.90 7.70; W21 3.29 1.90 7.68; Se33 1.65 0.98 9.38; Se48 -0.04 -1.93 9.07; Cl49 1.99 -0.84 12.33; F50 3.45 0.03 11.21; F51 -0.29 -2.06 10.80; F52 0.72 -1.59 13.26"}, "run_times": ["search for the step's paths with the learned potential PET-MAD and D3(BJ) (52 atoms): 681 s on 16 vCPUs (AMD EPYC).", "starts for a second search with the learned potential PET-MAD and D3(BJ) (52 atoms): 132 s on 8 vCPUs (AMD EPYC).", "searches for saddles and their ends with a learned potential, and not DFT (52 atoms): 37 s on one shared H100.", "single points on a second search's paths with the learned potential PET-MAD and D3(BJ) (52 atoms): 33 s on 4 vCPUs (Intel Xeon).", "r²SCAN+rVV10 relaxation in VASP, with the learned potential PET-MAD choosing the steps, 8 runs (48 to 52 atoms): 496 to 7,765 s each on 32 vCPUs (AMD EPYC, Intel Xeon).", "r²SCAN+rVV10 single point in VASP, after a rough start in RPBE, 11 runs (48 to 52 atoms): 1,341 to 4,378 s each on 32 vCPUs (AMD EPYC, Intel Xeon).", "r²SCAN+rVV10 relaxation of a molecule in VASP, with the learned potential PET-MAD choosing the steps (4 atoms): 225 s on 8 vCPUs (Intel Xeon).", "r²SCAN+rVV10 single point of a molecule in VASP, after a rough start in RPBE (4 atoms): 160 s on 8 vCPUs (AMD EPYC).", "r²SCAN+rVV10 search for saddles and their ends in VASP, with the learned potential PET-MAD choosing the steps (52 atoms): 42,149 s on 32 vCPUs (AMD EPYC).", "rev-vdW-DF2 single point in VASP, after a rough start in RPBE, 5 runs (48 to 52 atoms): 983 to 2,364 s each on 16 vCPUs (AMD EPYC, Intel Xeon).", "RPBE single point in VASP, after a rough start in RPBE, 5 runs (48 to 52 atoms): 576 to 1,766 s each on 16 vCPUs (AMD EPYC, Intel Xeon).", "HSE06-D3(BJ) single point in VASP, after a rough start in RPBE, 5 runs (48 to 52 atoms): 6,117 to 28,475 s each on 32 vCPUs (AMD EPYC, Intel Xeon).", "rev-vdW-DF2 single point of a molecule in VASP, after a rough start in RPBE (4 atoms): 90 s on 8 vCPUs (AMD EPYC).", "RPBE single point of a molecule in VASP, after a rough start in RPBE (4 atoms): 54 s on 8 vCPUs (AMD EPYC).", "HSE06-D3(BJ) single point of a molecule in VASP, after a rough start in RPBE (4 atoms): 32 s on 8 vCPUs (AMD EPYC).", "r²SCAN+rVV10 force constants by finite differences in VASP, 4 runs (48 to 52 atoms): 2,820 to 9,223 s each on 32 vCPUs (AMD EPYC, Intel Xeon).", "r²SCAN+rVV10 force constants by finite differences in VASP (4 atoms): 661 s on 8 vCPUs (AMD EPYC)."]}